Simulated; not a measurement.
{"formula": "Mg2Cu3Al", "space_group": "P6_3/mmc", "property": "electric field gradients and quadrupole couplings", "method": {"name": "r²SCAN", "program": "dft", "known_error": "In our tests on 74 crystals, 83 quadrupole couplings of various elements lay typically 10% from the measured ones, and within 25% four times in five, though small ones can be far off."}, "notes": ["The gradients are for atoms at rest. Vzz is the tensor's principal value of largest size. A coupling is the size of eQVzz/h, for the isotope's tabulated quadrupole moment Q (Stone, IAEA, INDC(NDS)-0833, 2021)."], "caution": "Some of these results are doubtful; see the notes after them.", "values": {"sites": {"Mg": {"Vzz_1e21_V_per_m2": -0.2, "asymmetry": 0.0, "isotope": "25Mg", "quadrupole_coupling_size_MHz": 0.953, "highest_NQR_line_MHz": 0.286}, "Cu": {"Vzz_1e21_V_per_m2": -4.11, "asymmetry": 0.69, "Vzz_axis": "at right angles to c", "isotope": "63Cu", "quadrupole_coupling_size_MHz": 21.9, "highest_NQR_line_MHz": 11.8}, "Al": {"Vzz_1e21_V_per_m2": -1.72, "asymmetry": 0.0, "isotope": "27Al", "quadrupole_coupling_size_MHz": 6.1, "highest_NQR_line_MHz": 1.83}}}, "structure": {"cell": {"a": 5.056, "c": 7.912}, "sites": [["Mg", "4f", "1/3", "2/3", 0.0629], ["Cu", "6h", 0.8291, 0.6582, 0.25], ["Al", "2a", 0, 0, 0]], "relaxed_in": "r²SCAN", "starting_structure": "a calculated one from the Alexandria database"}, "ground_state": {"method": "r²SCAN", "program": "dft", "energy_above_hull_meV_per_atom": 0, "magnetic_order": "none"}, "notes_on_the_results": {"notes": ["At Cu, a coarser mesh of k-points changes the gradient by 5%.", "By Löwdin's projections, Cu's d orbitals hold 9.78 electrons, and dxy + dx²−y² − (dxz + dyz)/2 − dz² is +0.02, with z along the axis of Vzz. These counts move charge from anions to cations, so they compare only between sites with like neighbours, and to about 0.03 electron. A positive imbalance makes Vzz more positive, but uneven p orbitals, which aren't counted, often outweigh it.", "At Mg and Al, a coarser mesh of k-points may change the gradient by up to a quarter, or by 0.04 × 10²¹ V/m² where it is small."]}, "run_times": {"this_property": ["r²SCAN single point with electric field gradients (12 atoms, 1,352 k-points): 9 s on 16 vCPUs (AMD EPYC).", "r²SCAN single point with electric field gradients (12 atoms, 700 k-points): 14 s on 4 vCPUs (AMD EPYC).", "r²SCAN single point (12 atoms, 700 k-points): 22 s on 4 vCPUs (AMD EPYC).", "Together these used 4.8 vCPU-minutes."]}}